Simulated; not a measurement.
{"formula": "AcVAsO6", "space_group": "P312", "property": "orbital make-up of the electronic states", "method": {"name": "r²SCAN+U (U = 1 eV on V), with Löwdin's projections of the states", "program": "our DFT code", "known_error": "In our tests on eleven compounds of Cr to Ni, VASP's U, which acts on other orbitals than our DFT code's, gave the d states 1 to 9 points more of the valence edge, in one made the lowest empty state another band's, and moved the d states' centre up by up to 0.4 eV and the anion's p down by up to 0.6 in the five where those were compared, while another choice of orbitals often changes a share by 10 to 60% of itself."}, "notes": ["Our DFT code projects the states on free atoms' orbitals, made orthogonal by Löwdin's method, and our own script averages over energy, so counts and shares are approximate.", "A shell's centre is the mean energy of the middle 80% of its filled states, over all its element's atoms, and its marks are the means around their 10% and 90% points. Its count includes its share of the bonds, so a formally empty shell has one too.", "What a shell has below the lowest energy that is counted, as in the 2s bands of N, O and F, is left out, so its count can be short.", "Energies are from the valence-band top, and states are counted down to −12 eV, or −17 for As 4s. A shell may have gaps between its marks, so its centre is a mean and needn't be a level. Weight in a distant band can pull a mark far out, and the centre too.", "The U lowers the filled states of the shell that it acts on and raises the empty ones, so these figures depend on its size.", "The shares of the highest filled and the lowest empty state are means over any states that are degenerate with them. Those within 0.3 eV can differ, since a flatter band nearby can outweigh that state.", "The rest of the states lies in shells that aren't named, such as most elements' outer s, or in no orbital, as between the atoms. Most metals' empty p shells aren't projected on, so their neighbours' counts and shares take in part of that weight.", "The d shell of Ac is wide enough to take in part of the neighbours' states, so its weight in the filled states can be too high.", "The f shell of Ac is empty in the free atom, so its count is mixed in from other states, and its weight in the filled states depends much on the projection.", "The values leave out spin–orbit coupling.", "The remaining notes are on the crystal's structure and ground state.", "r²SCAN+U can choose the wrong magnetic order, or give one to a crystal that really has none.", "A U can give moments to a compound with one d electron that really has none, as it does the metal SrVO₃, and VO₂, whose ions really pair."], "caution": "The crystal's structure or ground state is in some doubt; see the notes after the results.", "values": {"filled_shells": {"Ac 6d": {"electrons_per_atom": 0.9, "centre_eV": -4.18, "lower_mark_eV": -6.8, "upper_mark_eV": -2.4}, "Ac 5f": {"electrons_per_atom": 0.4, "centre_eV": -3.49, "lower_mark_eV": -6.3, "upper_mark_eV": -2.0}, "V 3d": {"electrons_per_atom": 2.9, "centre_eV": -3.36, "lower_mark_eV": -6.3, "upper_mark_eV": -0.2}, "As 4s": {"electrons_per_atom": 0.7, "centre_eV": -9.97, "lower_mark_eV": -11.3, "upper_mark_eV": -8.0}, "As 4p": {"electrons_per_atom": 1.1, "centre_eV": -6.51, "lower_mark_eV": -6.8, "upper_mark_eV": -4.7}, "O 2p": {"electrons_per_atom": 4.8, "centre_eV": -3.66, "lower_mark_eV": -6.6, "upper_mark_eV": -2.0}}, "shares_within_0.3_eV_of_the_valence_band_top_percent": {"V 3d": 68, "O 2p": 27, "As 4s": 1, "As 4p": 1, "Ac 6d": 1, "the rest": 2}, "shares_within_0.3_eV_of_the_conduction_band_bottom_percent": {"V 3d": 75, "O 2p": 19, "As 4s": 2, "Ac 6d": 1, "As 4p": 1, "Ac 5f": 1, "the rest": 2}, "shares_of_the_highest_filled_state_percent": {"V 3d": 66, "O 2p": 30, "As 4p": 1, "Ac 6d": 1, "the rest": 1}, "shares_of_the_lowest_empty_state_percent": {"V 3d": 74, "O 2p": 17, "Ac 6d": 3, "As 4s": 3, "Ac 5f": 1, "the rest": 2}}, "structure": {"cell": {"a": 5.042, "c": 5.326}, "sites": [["Ac", "1a", 0, 0, 0], ["V", "1d", "1/3", "2/3", 0.5], ["As", "1f", "2/3", "1/3", 0.5], ["O", "6l", 0.398, 0.0133, 0.3012]], "relaxed_in": "r²SCAN+U (U = 1 eV on V)", "starting_structure": "a calculated one from the Alexandria database"}, "ground_state": {"method": "r²SCAN+U", "program": "our DFT code", "energy_above_hull_meV_per_atom": 66, "magnetic_order": "antiferromagnetic"}, "notes_on_the_results": {"notes": ["The remaining notes are on the crystal's structure and ground state.", "The electrons with a U may settle in several states, and this is the lowest that a search found in this cell."]}, "run_times": {"this_property": ["Our DFT code, r²SCAN+U single point with density of states (18 atoms, 6×6×6 k-mesh, 13×13×13 k-mesh for the density of states, spin-polarised): 4.2 min on 16 vCPUs (Intel Xeon)."]}}